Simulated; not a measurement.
{"formula": "CaIn5Al", "space_group": "P4/mmm", "property": "plasma frequency and Fermi velocity", "method": {"name": "r²SCAN", "program": "The DFT code and BoltzTraP2 26.3.1", "known_error": "In our tests on 28 metals, its plasma frequencies missed the measured ones by 13% in the median and were mostly too high, most of all in the magnets Fe and FeSn, at 1.7 and 2.6 times the measured."}, "notes": ["BoltzTraP2 interpolated the bands from 1887 irreducible k-points. The sums over the Fermi surface are at 300 K, without spin–orbit coupling. The plasma frequency is Drude's, unscreened. All electrons are taken to have one mean free path λ, which isn't calculated. Correlations that make electrons heavier are left out."], "structure": {"cell": {"a": 4.864, "c": 7.571}, "sites": [["Ca", "1a", 0, 0, 0], ["In", "1c", 0.5, 0.5, 0], ["In", "4i", 0, 0.5, 0.2927], ["Al", "1b", 0, 0, 0.5]], "relaxed_in": "r²SCAN", "starting_structure": "a calculated one from the Alexandria database"}, "values": {"plasma_frequency_eV": 6.55, "rms_fermi_velocity_1e5_m_per_s": 11.1, "resistivity_times_mean_free_path_1e-16_ohm_m2": 13.4, "lowest_plasma_frequency_eV": 6.45, "highest_plasma_frequency_eV": 6.6, "resistivity_times_mean_free_path_along_best_axis_1e-16_ohm_m2": 13.2, "resistivity_times_mean_free_path_along_worst_axis_1e-16_ohm_m2": 13.5}, "ground_state": {"method": "r²SCAN", "program": "dft", "energy_above_hull_meV_per_atom": 63, "magnetic_order": "none"}, "notes_on_the_results": {"notes": ["The plasma frequency is 6.60 eV in the ab plane and 6.45 along c, with a root mean square of 6.55. On their own k-mesh, these sums have 0.34 states per eV and atom at the Fermi level.", "The resistivity times λ is 13.5 × 10⁻¹⁶ Ω m² in the ab plane and 13.2 along c, with a harmonic mean of 13.4."]}, "run_times": {"this_property": ["r²SCAN single point with band energies, 2 runs (7 atoms, 256 k-points): 12 s (bands at 126 k-points) and 14 s (bands at 50 k-points) on 4 vCPUs (AMD EPYC).", "r²SCAN single point with band energies, 7 runs (7 atoms, 256 k-points): from 9 s (bands at 288 k-points) to 28 s (bands at 1,887 k-points) on 16 vCPUs (AMD EPYC), summing to 96 s.", "BoltzTraP2, band interpolation and Boltzmann transport, 5 runs (7 atoms, 4 bands): from 11 s (126 irreducible k-points) to 27 s (1,887 irreducible k-points) on 4 vCPUs (Intel Xeon), summing to 72 s.", "Together these used 32 vCPU-minutes."]}}